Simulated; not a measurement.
{"formula": "LaCuTeS", "space_group": "P2_1/c", "property": "point defect", "of": {"defect": "Cu on La's site"}, "method": {"name": "HSE06 supercell at one k-point, with the atoms held where r²SCAN left them after a search in PBEsol, and corrected for its size", "program": "VASP 6.6.1, with our DFT code for the band gap and the permittivities, and pydefect 0.10.1 for the correction", "known_error": "This sort of defect wasn't checked systematically, but donors' levels deeper than 0.1 eV were 0.3 eV from measured ones on average, and anion vacancies' 0.5 eV."}, "notes": ["Charges from 0 to −4 were calculated, in a supercell of 48 atoms whose images lie 10.2 Å apart. There, at one mean-value k-point, away from Γ, VASP relaxed 17 defect structures with PBEsol, and then, with r²SCAN, the best at each charge that the defect held. A relaxation stops, often at its first step in the second functional, once it is predicted to gain under 4 meV more in the first or 8 meV in the second, and that gain is counted. One that runs out of steps may have up to 50 meV left. The size correction (after Kumagai and Oba) uses a static permittivity of 20 to 26 by axis.", "Where Cu has a partly filled d or f shell, its levels are less sure, since its structures and spins come from semilocal functionals, and a hybrid too can misplace such a shell. Much of the conduction-band bottom lies on La, whose 4f levels r²SCAN misplaces, so the defect's levels are less sure than usual.", "The remaining notes are on the crystal's structure and ground state.", "r²SCAN puts Cu's and Ag's filled d levels too high, so such a compound's gap is typically 0.6 to 1.1 eV too narrow, and can close.", "With spin–orbit coupling a gap in r²SCAN is usually too narrow, so it needn't be nearer the real one than the gap without."], "caution": "Some of these results are doubtful; see the notes after them.", "structure": {"cell": {"a": 6.514, "b": 7.792, "c": 7.512, "beta": 94.69}, "sites": [["La", "4e", 0.1428, 0.0292, 0.2765], ["Cu", "4e", 0.4289, 0.6541, 0.4564], ["Te", "4e", 0.3805, 0.1088, 0.7228], ["S", "4e", 0.0948, 0.7277, 0.4999]], "relaxed_in": "r²SCAN", "starting_structure": "a measured one from the Crystallography Open Database"}, "values": {"host_band_gap_eV": 1.07, "stable_charges": [0, -1, -2], "further_charges_may_be_stable": true, "transition_levels": [{"charges": "0/-1", "above_valence_band_eV": null, "below_conduction_band_eV": null}, {"charges": "-1/-2", "above_valence_band_eV": null, "below_conduction_band_eV": null}]}, "ground_state": {"method": "r²SCAN", "program": "our DFT code", "energy_above_hull_meV_per_atom": 0, "magnetic_order": "none"}, "notes_on_the_results": {"notes": ["VASP then ran HSE06 on three of the defect's structures and on the perfect cell, with the atoms held. Those are the states that were stable in r²SCAN or might become so, with any other spin that lay lowest in PBEsol but that neither of the two could hold, and the hybrid hasn't tested any other charge. The valence-band top is the perfect cell's highest level, moved by r²SCAN's step from its k-point to the true top, and the gap of 1.1 eV is HSE06's by our DFT code. These values leave out spin–orbit coupling, which narrows the ground state's gap by 0.14 eV.", "A carrier is widely spread in the hybrid. In so small a cell its exchange with itself and the size correction then make its level too deep, so that isn't settled. In our tests such acceptors came out 0.15 to 0.35 eV deeper than measured.", "As the Fermi level rises through the gap, the defect's charge goes from 0 to −1, then −2. (0/−1) isn't settled: at a charge of 0, a further hole may well be held like the one before it, but this method can't show by how much. (−1/−2) isn't settled, and came out 0.18 eV above the valence-band top and 0.89 eV below the conduction-band bottom. It isn't known whether the defect can turn positive.", "Counting from the valence-band top, the study from r²SCAN's energies, in the same gap, has (0/−1) not settled; (−1/−2) at 0.06 eV.", "At a charge of −2, it has 2 S at 2.26 to 2.45 Å, 2 Cu at 2.53 Å and 2 Te at 2.75 to 2.97 Å, where La had 4 S at 2.88 to 3.04 Å, 4 Te at 3.26 to 3.63 Å and 1 Cu at 3.47 Å (of which 3 Te are now 3.58 to 5.27 Å away and 2 S are now 4.53 to 4.60 Å away), and lies 2.0 Å off the site. At a charge of −1, with one unpaired electron and 34% of the atoms' spin on three Te, one Cu and one S, it has 2 S at 2.27 to 2.46 Å, 2 Cu at 2.52 to 2.56 Å and 2 Te at 2.81 to 2.87 Å, where La had 4 S at 2.88 to 3.04 Å, 4 Te at 3.26 to 3.63 Å and 1 Cu at 3.47 Å (of which 3 Te are now 3.50 to 5.17 Å away and 2 S are now 4.43 to 4.52 Å away), and lies 1.9 Å off the site.", "In HSE06 some of the charge is in a band at a charge of 0, so that state is left out.", "At a charge of −1 a carrier has a wide orbital, which in so small a cell gains up to 0.11 eV too much by exchange with itself, so it may be bound that much less.", "These further numbers aren't settled. A state at a charge of 0 isn't counted, since some of the charge is in a band. If it is counted, then by HSE06's own states, at 0, −1 and −2, (0/−1) lies 0.02 eV above the valence-band top. The energy of so spread a hole depends on the cell. At its one k-point, the perfect crystal's highest filled level lies 0.26 eV below the valence-band top, and the hole gains up to 0.11 eV by exchange with itself.", "Each charge's spin was chosen at a k-point that splits degenerate levels, and in PBEsol unless another came close there, so a higher one may be the true one. At a charge of −2 it has moved so far that it is really an interstitial beside a vacancy. Only the nearest neighbours are listed, so longer bonds may be left out."]}, "run_times": {"this_property": ["Our DFT code, r²SCAN single point (16 atoms, 24 k-points): 17 s on 4 vCPUs (AMD EPYC).", "Our DFT code, HSE06 single point, 2 runs (16 atoms, 48 k-points): 2.9 min each on 32 vCPUs (AMD EPYC).", "Our DFT code, r²SCAN single point with band energies (16 atoms, 54 k-points, bands at 4 k-points): 23 s on 4 vCPUs (AMD EPYC).", "Our DFT code, r²SCAN DFPT Γ-point phonons, permittivity and Born charges with their ground state (16 atoms, 112 k-points, further k-points of its own for the field's response): 10 min on 16 vCPUs (AMD EPYC).", "pydefect, finite-size charge corrections, 18 runs: 2 to 3 s each on 4 vCPUs, summing to 47 s.", "Its runs, timed or not, include those on the perfect crystal, and the semilocal search for the defect's structures."]}}